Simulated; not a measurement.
{"formula": "BiSiF7", "space_group": "P2_1", "property": "piezoelectric response", "method": {"name": "r²SCAN, from the Berry phases and stresses of strained cells, the Born charges and the vibrations at Γ, at 0 K", "program": "dft", "known_error": "In our tests of r²SCAN on three crystals like wurtzite, d₃₃ was 2 to 20% from the measured one, and a soft crystal's coefficients, or those whose electrons' and atoms' parts largely cancel, can be much further off."}, "notes": ["The coefficients are the independent ones of one domain, in Voigt's notation, with x along a and y in the plane of a and b. e is for a held strain, and d for a free crystal. Both change sign in the inverted crystal.", "The values leave out spin–orbit coupling.", "The remaining notes are on the crystal's structure and ground state.", "Without spin–orbit coupling, the gap in r²SCAN of a compound of Pb, Bi or Po can be far wider than the real one, as it is in PbTe and Bi₂Te₃.", "With spin–orbit coupling a gap in r²SCAN is usually too narrow, so it needn't be nearer the real one than the gap without."], "values": {"largest_longitudinal_e_C_per_m2": 0.66, "largest_longitudinal_d_pC_per_N": 10.2, "largest_shear_d_pC_per_N": 9.4, "size_of_hydrostatic_d_pC_per_N": 9.4, "largest_longitudinal_g_mV_m_per_N": 100.0, "largest_thickness_coupling_k2_percent": 6.1, "largest_shear_thickness_coupling_k2_percent": 3.6, "largest_clamped_film_e31f_C_per_m2": 0.24, "largest_harvesting_figure_GPa": 0.57, "e_C_per_m2": {"e14": 0.0, "e16": -0.35, "e21": -0.34, "e22": -0.61, "e23": -0.2, "e25": -0.21, "e34": -0.1, "e36": -0.17}, "d_pC_per_N": {"d14": 0.1, "d16": -5.4, "d21": 1.4, "d22": -10.2, "d23": -0.6, "d25": -4.3, "d34": -3.9, "d36": -2.5}, "elastic_constants_GPa": {"C11": 69.6, "C12": 35.9, "C13": 42.5, "C22": 59.8, "C23": 19.6, "C33": 141, "C44": 25.6, "C55": 33.8, "C66": 65.7, "C15": 11.0, "C25": 8.7, "C35": -6.8, "C46": 0.4}}, "structure": {"cell": {"a": 5.915, "b": 5.185, "c": 7.864, "beta": 100.4}, "sites": [["Bi", "2a", 0.1689, 0, 0.1841], ["Si", "2a", 0.2996, 0.0233, 0.7174], ["F", "2a", 0.0681, 0.8357, 0.7176], ["F", "2a", 0.1031, 0.6301, 0.0387], ["F", "2a", 0.127, 0.2921, 0.7105], ["F", "2a", 0.2535, 0.0156, 0.5013], ["F", "2a", 0.3488, 0.0452, 0.9386], ["F", "2a", 0.4739, 0.7227, 0.2852], ["F", "2a", 0.4752, 0.7674, 0.732]], "relaxed_in": "r²SCAN", "starting_structure": "a guess, made by putting other elements into another crystal's structure, and relaxing or resizing it with learned potentials"}, "ground_state": {"method": "r²SCAN", "program": "dft", "energy_above_hull_meV_per_atom": 0, "magnetic_order": "none"}, "notes_on_the_results": {"notes": ["The longitudinal e is largest in size along (x, y, z) = (0.52, 0.82, 0.24), at −0.66 C/m². Of that, +0.05 comes from the electrons with the atoms held, and −0.71 from the atoms' shifts.", "A plate's most nearly longitudinal thickness vibration has a coupling k² of up to 6.1%, with the plate's normal along b. Along it, the static permittivity with the cell held is 10.8, and the stiffness against stretching is 60 GPa. A shear thickness vibration's k² is up to 3.6%, with the normal along (x, y, z) = (−0.06, 0.99, 0.15). Its motion is along (x, y, z) = (0.67, 0.73, 0.14), with an e of 0.45 C/m² in size and a stiffness at zero field of 57.9 GPa. The static permittivity along that normal is 10.8.", "In a film that its substrate holds in the plane, the transverse coefficient e₃₁,f, which is the charge on its faces for a stretch in the plane, is up to 0.24 C/m² in size, with the film's normal along (x, y, z) = (−0.71, 0.63, 0.33). With that normal, e₃₁,f is −0.24 C/m² for a stretch along (x, y, z) = (0.71, 0.62, 0.33), against −0.15 for one across that. Of the −0.24, +0.02 comes from the electrons with the atoms held, and −0.26 from the atoms' shifts, to which the vibration at 135 cm⁻¹ (73% F and 19% Bi, by kinetic energy) gives −0.20. The harvesting figure e₃₁,f²/ε is up to 0.57 GPa, with the normal along (x, y, z) = (−0.70, 0.62, 0.35), where the film's relative permittivity is 11.1.", "In size, the largest longitudinal d is 10.2 pC/N, along b. The largest voltage coefficient g of a plate with electrodes on its faces, which is d over the free crystal's permittivity, both along its normal, is 100 mV m/N, along b. The largest shear coefficient of any cut is 9.4 pC/N in size, with the field along (x, y, z) = (−0.51, 0.77, 0.38), and the shear in a plane that contains the field. The hydrostatic coefficient, which is the polarisation that an equal pressure on all sides gives, is 9.4 pC/N in size. For a field along the polar axis, in whichever sense gives the larger result, the least of the three principal strain coefficients is −2.8 pC/N."]}, "run_times": {"this_property": ["r²SCAN DFPT Γ-point phonons, permittivity and Born charges with their ground state (18 atoms, 48 k-points, further k-points of its own for the field's response): 45 s on 16 vCPUs (AMD EPYC).", "r²SCAN single point with Berry-phase polarisation, 5 runs (18 atoms, 100 k-points): 24 to 29 s each on 4 vCPUs (Intel Xeon), summing to 2.2 min.", "r²SCAN single point with Berry-phase polarisation, 4 runs (18 atoms, 100 k-points): 13 to 16 s each on 16 vCPUs, summing to 56 s.", "Together these used 36 vCPU-minutes."]}}